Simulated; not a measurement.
{"formula": "SrB6", "space_group": "Pm-3m", "property": "electron–phonon coupling and superconductivity", "method": {"name": "An attempt at harmonic phonons and their coupling to the electrons by linear response in r²SCAN, without spin–orbit coupling", "program": "dft", "known_error": "In our tests on 39 superconductors it gave 0.3 to 5.5 times the measured transition temperature, and typically 1.3 times, on 20 its λ was typically 1.5 times the value inferred from experiment, and a few metals that hardly superconduct, or don't, got transitions of up to 12 K."}, "caution": "The crystal's structure or ground state is in some doubt; see the notes after the results.", "values": {"electron_phonon_coupling_lambda": null, "superconducting_temperature_K": null}, "structure": {"cell": {"a": 4.189}, "sites": [["Sr", "1a", 0, 0, 0], ["B", "6f", 0.2035, 0.5, 0.5]], "relaxed_in": "r²SCAN", "starting_structure": "a measured one from the Crystallography Open Database"}, "ground_state": {"method": "r²SCAN", "program": "dft", "energy_above_hull_meV_per_atom": 0, "magnetic_order": "none"}, "notes_on_the_results": {"notes": ["No value is given. On its mesh of k-points, and without spin–orbit coupling, r²SCAN gives it a gap of about 0.2 eV, so the linear response wasn't started. The crystal may be a semiconductor, or a semimetal whose small pockets that mesh misses.", "The remaining notes are on the crystal's structure and ground state.", "The ground state's bands, in r²SCAN, touch or overlap only slightly, and that functional can close a real gap."]}, "run_times": {"this_property": ["r²SCAN single point, 2 runs (7 atoms): 5 s (500 k-points) and 6 s (128 k-points) on 4 vCPUs (AMD EPYC).", "r²SCAN relaxation (7 atoms, 500 k-points, 2 steps): 7 s on 4 vCPUs (AMD EPYC).", "Together these used 72 vCPU-seconds."]}}